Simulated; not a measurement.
{"material": "amorphous Sn₃₉Al₃₁Ga₃₀ oxide", "nominal_atomic_percent": {"Al": 11.5, "Ga": 11.13, "O": 62.89, "Sn": 14.47}, "how_its_cells_were_made": "The learned potential PET-MAD-S 1.6 cooled 6 melts of about 98 atoms (starting temperature 3300 to 3800 K) at 72 to 83 K/ps, with its pressure corrected to DFT's, to 45% of their starting temperature, and then to 300 K in a few ps. VASP, in r²SCAN+rVV10 without spin, then relaxed each glass's atoms and volume at 0 K. Springs kept the hot anions from pairing. So fast a quench leaves more disorder than a real glass has, and the composition may really crystallise or unmix.", "cell": "Number 3 of 6. One cell's values scatter about the glass's.", "atoms_in_the_cell": {"Al": 11, "Ga": 11, "O": 61, "Sn": 14}, "structure": {"method": "A learned potential's quench, last relaxed in r²SCAN+rVV10 by our DFT code.", "cubic_cell_side_angstrom": 10.57, "positions_angstrom": {"Al": [[8.23, 8.71, 8.26], [6.24, 4.62, 0.15], [9.53, 1.81, 9.34], [0.03, 2.37, 1.39], [8.81, 4.39, 9.99], [8.88, 6.21, 5.9], [2.53, 7.95, 3.54], [6.92, 7.05, 0.96], [6.22, 8.79, 3.57], [4.37, 6.01, 2.58], [6.55, 10.04, 6.11]], "Ga": [[1.51, 2.11, 7.89], [6.78, 0.87, 3.03], [6.81, 5.95, 7.66], [0.99, 4.35, 9.38], [2.89, 7.2, 0.36], [3.21, 9.96, 6.47], [10.25, 7.15, 10.36], [0.56, 10.23, 3.23], [9.52, 0.65, 6.34], [2.23, 8.03, 8.32], [2.14, 2.67, 3.35]], "O": [[8.84, 7.82, 5.01], [10.07, 6.63, 1.5], [5.54, 5.93, 1.21], [10.25, 0.93, 0.31], [7.74, 4.9, 6.44], [3.69, 8.92, 0.41], [3.56, 3.97, 7.06], [4.92, 0.25, 6.13], [1.44, 3.48, 1.71], [5.0, 3.27, 0.05], [1.45, 9.11, 7.08], [0.71, 1.47, 2.94], [5.14, 6.41, 7.04], [6.1, 8.4, 5.34], [6.69, 8.45, 10.54], [9.13, 5.51, 4.18], [10.46, 1.26, 7.91], [10.14, 5.57, 9.43], [7.39, 7.76, 2.54], [7.26, 10.22, 4.3], [2.28, 9.6, 2.73], [0.95, 3.89, 7.53], [0.72, 8.01, 3.94], [1.11, 3.83, 4.58], [9.19, 2.54, 5.57], [6.57, 9.28, 7.92], [0.07, 6.39, 6.29], [5.34, 10.19, 2.79], [8.22, 7.06, 7.58], [5.96, 3.01, 5.62], [0.04, 10.39, 5.04], [7.69, 0.84, 6.6], [7.36, 0.65, 1.3], [2.69, 1.18, 6.91], [1.4, 7.74, 9.95], [8.64, 3.23, 8.49], [5.36, 5.51, 4.1], [7.47, 3.33, 0.13], [9.25, 3.06, 2.29], [9.7, 9.42, 2.26], [3.68, 9.19, 8.11], [7.77, 5.75, 0.08], [2.74, 6.75, 2.1], [5.91, 2.27, 8.12], [2.43, 6.33, 7.58], [3.56, 2.52, 4.59], [8.11, 0.67, 9.45], [2.82, 6.18, 4.74], [3.31, 1.7, 1.89], [2.1, 2.6, 9.57], [5.93, 5.01, 8.97], [9.21, 8.62, 9.82], [10.22, 3.27, 10.33], [2.65, 5.06, 10.1], [9.31, 9.44, 7.1], [6.44, 2.61, 2.85], [4.99, 0.37, 10.3], [3.21, 8.66, 5.16], [4.65, 7.72, 3.26], [3.85, 4.27, 2.41], [4.17, 7.08, 9.54]], "Sn": [[1.69, 5.14, 6.08], [4.0, 5.38, 8.45], [9.4, 7.44, 3.11], [4.59, 7.08, 5.29], [7.56, 2.86, 6.85], [6.42, 1.73, 10.08], [3.14, 3.32, 0.66], [4.44, 2.17, 6.63], [5.15, 9.04, 9.44], [9.74, 3.64, 4.03], [5.12, 3.55, 3.86], [8.8, 10.13, 0.56], [0.04, 8.49, 5.86], [3.8, 10.42, 1.61]]}}, "density": {"method": "The volume that VASP's r²SCAN+rVV10 gave after the learned potential's quench.", "known_error": "It was 4% from the measured density (root mean square) in 45 oxide glasses and dense films.", "g_per_cm3": 5.21}, "thermal_conductivity": {"method": "Calculated by the harmonic theory of Allen and Feldman, in r²SCAN+rVV10 without spin, by our plane-wave PAW DFT code. That relaxed the cell's atoms again at its volume, to 0.003 eV/Å, and found its force constants by perturbation theory, at 500 eV and Γ. They were interpolated to 4×4×4 wavevectors, with the long-ranged forces of the Born charges. A mode's diffusivity sums its couplings to the others by the heat flux, and we gave that sum's delta function a Gaussian's standard deviation of 1.3 meV, which is four spacings of the lower half of the modes. The modes have Bose–Einstein statistics, and the structure is frozen at every temperature. Anharmonicity, the long free paths of sound waves, any electrons' heat and a film's interfaces are left out.", "known_error": "It usually reads low, and it failed its check on films. For about 55 bulk oxide glasses at room temperature, it gave a median 0.8 of the measured value, and 0.65 to 1.1 for eight in ten. About a quarter of those were measured as diffusivities, which we multiplied by our own heat capacities. For 19 oxide and nitride films the median was 0.8 too, but that range was 0.5 to 1.6, and it predicted the changes between one laboratory's films no better than assuming none. In–Zn and In–Ga–Zn oxides read 0.45 to 0.75, and no oxide of Hf or Zr could be checked. Other temperatures are nearly unchecked, and the cold values can be much lower still, as Si₃N₄'s was at 100 K.", "at_300_k_w_per_m_k": 0.809, "along_x_y_and_z_at_300_k_w_per_m_k": [0.793, 0.819, 0.814], "by_temperature_w_per_m_k": {"100 K": 0.405, "150 K": 0.558, "200 K": 0.669, "250 K": 0.75, "300 K": 0.809, "400 K": 0.884, "500 K": 0.927, "600 K": 0.953}}, "dielectric_response": {"method": "Perturbation theory in r²SCAN+rVV10 by our DFT code, on a shifted 2×2×2 mesh, with the ions' part from the harmonic modes at Γ. One soft mode can dominate that part in a cell.", "known_error": "These weren't themselves checked against measurements. In 356 oxide cells both constants were a median 2% above those of a method in VASP, whose static constant erred by about 25% against measured oxides. That one was 1.6 to 1.8 times too high for five of nine films with much La or Zr, and only 0.4 to 0.6 of the four highest measured constants, those of Nb₂O₅, SrTa₂O₆, LaLuO₃ and a bismuth borate.", "electronic_dielectric_constant": 3.55, "static_dielectric_constant": 10.6, "mean_born_charges_e": {"Al": 2.92, "Ga": 2.96, "O": -1.96, "Sn": 3.93}}, "run_times": ["r²SCAN+rVV10 relaxation, perturbation theory with a field and Allen–Feldman sums in our DFT code (97 atoms): 427 s on 16 vCPUs (AMD EPYC)."]}